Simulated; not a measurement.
{"formula": "Mg6CdZnO8", "space_group": "P4/mmm", "property": "point defect", "of": {"defect": "Dy on Cd's site"}, "method": {"name": "r²SCAN supercell at one k-point, searched from several starting structures in PBEsol, corrected for its size, and set against HSE06's band edges, with the 4f electrons of Dy held in the core, as many as Dy³⁺ has", "program": "VASP 6.6.1, with our DFT code for the band edges and the permittivity, and pydefect 0.10.1 for the correction", "known_error": "This sort of defect wasn't checked systematically, but donors' levels deeper than 0.1 eV were 0.4 eV from measured ones on average, and anion vacancies' 0.6 eV; any level at which the 4f shell of Dy gains or loses an electron is missing, and so is any charge that needs one; formation energies were 0.5 eV off for Schottky and Frenkel pairs, nearly all in halides, and a like calculation of neutral oxygen vacancies was 0.8 eV off."}, "notes": ["Charges from +1 to −1 were calculated, in a supercell of 80 atoms whose images lie 9.6 Å apart. There, at one mean-value k-point, away from Γ, VASP relaxed ten defect structures with PBEsol, and then, with r²SCAN, the best at each charge that the defect held. A relaxation stops, often at its first step in the second functional, once it is predicted to gain under 4 meV more in the first or 8 meV in the second, and that gain is counted. One that runs out of steps may have up to 50 meV left. The size correction (after Kumagai and Oba) uses a static permittivity of 12.9 to 15.3 by axis.", "The remaining notes are on the crystal's structure and ground state.", "The gap of an oxide of Zn, Cd, In or tetravalent Sn in r²SCAN is often half the real one."], "caution": "Some of these results are doubtful; see the notes after them.", "structure": {"cell": {"a": 4.32, "c": 8.57}, "sites": [["Mg", "1a", 0, 0, 0], ["Mg", "1b", 0, 0, 0.5], ["Mg", "4i", 0, 0.5, 0.2565], ["Cd", "1c", 0.5, 0.5, 0], ["Zn", "1d", 0.5, 0.5, 0.5], ["O", "2e", 0, 0.5, 0.5], ["O", "2f", 0, 0.5, 0], ["O", "2g", 0, 0, 0.25], ["O", "2h", 0.5, 0.5, 0.2651]], "relaxed_in": "r²SCAN", "starting_structure": "a calculated one from the Materials Project"}, "values": {"host_band_gap_eV": 2.96, "stable_charges": [1, 0], "further_charges_may_be_stable": true, "transition_levels": [{"charges": "+1/0", "above_valence_band_eV": 2.94, "below_conduction_band_eV": 0.02, "kind": "shallow donor"}], "formation_energy_with_fermi_level_at_valence_band_top_eV": {"+1": -0.72, "0": 2.23}, "formation_energy_with_fermi_level_in_mid_gap_eV": 0.76, "growth_for_these_energies": {"favours_the_defect": "most", "chemical_potentials_from_elements_at_0_K_eV": {"Dy": -6.01, "Cd": 0.0}, "in_equilibrium_with": ["the phases into which the crystal would decompose, in its place", "elemental Cd", "solid CdO from the Materials Project", "solid Dy₂O₃ from the Materials Project"]}}, "ground_state": {"method": "r²SCAN", "program": "our DFT code", "energy_above_hull_meV_per_atom": 79, "magnetic_order": "none"}, "notes_on_the_results": {"notes": ["Aligned by the mean electrostatic potential, HSE06's valence-band top lies 0.78 eV below r²SCAN's, and its conduction-band bottom 0.14 eV above r²SCAN's, whose gap is 2.04 eV with the supercell's settings. Unless it is said below, a deep level stays put while those edges move, so its depth changes by that edge's shift.", "The level (+1/0) is shallow: no deeper state of its electron was found by a search that began in PBEsol, and a hydrogen-like model with a calculated band mass of 0.3 free-electron masses binds it by roughly 0.019 eV.", "At a charge of +1, it has 6 O at 2.14 to 2.21 Å, where Cd had 6 O at 2.16 to 2.27 Å.", "These energies put the crystal 79 meV per atom above its competing phases of other formulas, so it is taken as level with them, which narrows the chemical potentials' range or fixes them.", "The 4f electrons of Dy are held in the core, so any band edge, level or trapping that they would bring is left out. At a charge of −1 the extra electrons spread widely from each of the search's usual starting structures that settled in PBEsol, whose conduction band lies too low. So four distorted starting structures were relaxed again at a k-point where that band lies 1.18 eV higher. None gave a settled structure with those electrons localised in the gap. A DX centre isn't ruled out.", "O₂ is taken as no richer than at 1000 K and 1 bar, and all else is at 0 K. With the Fermi level less than 0.72 eV above the valence-band top its energy is below zero, so it would form until it had pushed the Fermi level back. No growth is in equilibrium with so unstable a crystal. Its own atoms' chemical potentials are on average 0.08 eV higher than those that are used, and one element's may be many times that, which would shift the formation energies, but not the levels.", "Only the nearest neighbours are listed, so longer bonds may be left out. HSE06 often makes so wide a gap too narrow, by a few tenths of an eV or, in the widest, by over 2 eV, so levels may lie further from one edge or both than is given, and one just inside the true gap may be missed. The edges' error also passes into the formation energies of charged states, and of those with a shallow or localised carrier.", "Another form of this crystal is 1 meV per atom lower, so this one may be unstable to a distortion that this supercell can't hold."]}, "run_times": {"this_property": ["Our DFT code, r²SCAN single point (16 atoms, 64 k-points): 8 s on 4 vCPUs (Intel Xeon).", "Our DFT code, HSE06 single point (16 atoms, 64 k-points): 21 s on 16 vCPUs (Intel Xeon).", "Our DFT code, r²SCAN single point with band energies (16 atoms, 128 k-points, bands at 4 k-points): 10 s on 4 vCPUs (Intel Xeon).", "Our DFT code, r²SCAN DFPT Γ-point phonons, permittivity and Born charges with their ground state (16 atoms, 64 k-points, further k-points of its own for the field's response): 37 s on 16 vCPUs (AMD EPYC).", "pydefect, finite-size charge corrections, 9 runs: 2 to 4 s each on 4 vCPUs (AMD EPYC), summing to 25 s.", "Its runs, timed or not, include those on the perfect crystal, and any on an element, but not those behind its hull of competing phases."]}}